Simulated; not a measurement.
{"formula": "Y4Zr3O12", "space_group": "P-1", "property": "effective masses", "method": {"name": "r²SCAN without spin–orbit coupling or phonons, as the bare bands' conductivity masses, averaged over each edge's carriers at 300 K", "program": "The DFT code and BoltzTraP2 26.3.1"}, "notes": ["A carrier's mass is the harmonic mean over directions.", "The distance to the next band is the least at one k-point, among the states within 0.1 eV of the edge.", "Coordinates of k are in the reciprocal axes of the conventional cell.", "The remaining notes are on the crystal's structure and ground state.", "The gap in r²SCAN is typically 20 to 30% too narrow, by our tests."], "caution": "Some of these results are doubtful; see the notes after them.", "values": {"electron_mass_mₑ": 7.2, "electron_masses_by_direction_mₑ": {"at 3° from b": 3.2, "at 7° from c": 13, "at 4° from the normal to the bc plane": 32}, "electron_density_of_states_mass_mₑ": 8.6, "effective_density_of_conduction_states_at_300_K_per_cm3": 6.3e+20, "conduction_bottom_at": "near k = (0.17, 0.03, 0.23)", "distance_to_the_next_conduction_band_eV": 0.06, "hole_mass_mₑ": 10, "hole_masses_by_direction_mₑ": {"at 20° from [1−10]": 7.2, "at 19° from c": 11, "at 16° from [110]": 15}, "hole_density_of_states_mass_mₑ": 12, "effective_density_of_valence_states_at_300_K_per_cm3": 1.1e+21, "valence_top_at": "zone-boundary point k = (0.5, 0, −0.5)", "distance_to_the_next_valence_band_eV": 0.0}, "structure": {"cell": {"a": 6.362, "b": 6.443, "c": 12.768, "alpha": 99.29, "beta": 99.25, "gamma": 99.33}, "sites": [["Y", "2i", 0.1129, 0.134, 0.4015], ["Y", "2i", 0.1914, 0.3898, 0.6819], ["Y", "2i", 0.2034, 0.3897, 0.1813], ["Y", "2i", 0.3584, 0.6948, 0.9479], ["Zr", "2i", 0.1079, 0.1434, 0.9056], ["Zr", "2i", 0.3528, 0.6733, 0.4471], ["Zr", "2i", 0.4913, 0.9933, 0.7469], ["O", "2i", 0.0648, 0.8321, 0.9621], ["O", "2i", 0.0717, 0.4146, 0.8423], ["O", "2i", 0.0899, 0.8187, 0.4614], ["O", "2i", 0.0931, 0.4333, 0.3423], ["O", "2i", 0.1804, 0.0562, 0.7158], ["O", "2i", 0.1839, 0.0353, 0.2048], ["O", "2i", 0.3144, 0.4046, 0.029], ["O", "2i", 0.3275, 0.4231, 0.5336], ["O", "2i", 0.4224, 0.0758, 0.9056], ["O", "2i", 0.426, 0.6966, 0.2934], ["O", "2i", 0.4278, 0.6833, 0.7787], ["O", "2i", 0.4717, 0.1112, 0.4107]], "relaxed_in": "r²SCAN", "starting_structure": "a calculated one from the Materials Project"}, "ground_state": {"method": "r²SCAN", "program": "dft", "energy_above_hull_meV_per_atom": 7, "magnetic_order": "none"}, "notes_on_the_results": {"notes": ["The remaining notes are on the crystal's structure and ground state.", "The crystal lies 7 meV per atom above another structure of this formula, one from the Materials Project in space group P-1 too but with its atoms arranged differently."], "on_the_method": {"known_error": "We have no test on bands as narrow as its electrons' and holes', whose masses depend strongly on the functional, and whose real carriers often hop as small polarons."}}, "run_times": {"this_property": ["r²SCAN single point with band energies, 6 runs (38 atoms, 24 k-points): from 10 s (bands at 1 k-point) to 85 s (bands at 320 k-points) on 16 vCPUs (AMD EPYC), summing to 4.9 min.", "BoltzTraP2, band interpolation and Boltzmann transport (38 atoms, 17 bands, 397 irreducible k-points): 9 s on 4 vCPUs (Intel Xeon).", "Together these used 79 vCPU-minutes."]}}